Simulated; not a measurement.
{"formula": "Sr2VN3", "space_group": "C2/c", "property": "point defect", "of": {"defect": "C on N's site", "site": ["N", "4e", 0, 0.5516, 0.25]}, "method": {"name": "r²SCAN supercell at one k-point, searched from several starting structures in PBEsol, corrected for its size, and set against HSE06's band edges", "program": "VASP 6.6.1, with our DFT code for the band edges and the permittivity, and pydefect 0.10.1 for the correction", "known_error": "Twenty-four acceptors' levels were 0.26 eV from measured ones on average, and mostly too deep; formation energies were 0.5 eV off for Schottky and Frenkel pairs, nearly all in halides, and a like calculation of neutral oxygen vacancies was 0.8 eV off."}, "notes": ["Each charge's spin was chosen at a k-point that splits degenerate levels, and in PBEsol unless another came close there, so a higher one may be the true one. Only the nearest neighbours are listed, so longer bonds may be left out. HSE06 often makes so wide a gap too narrow, by a few tenths of an eV or, in the widest, by over 2 eV, so levels may lie further from one edge or both than is given, and one just inside the true gap may be missed. The edges' error also passes into the formation energies of charged states, and of those with a shallow or localised carrier.", "The remaining notes are on the crystal's structure and ground state.", "The gap in r²SCAN is typically 20 to 30% too narrow, by our tests."], "caution": "Some of these results are doubtful; see the notes after them.", "structure": {"cell": {"a": 5.703, "b": 10.987, "c": 12.296, "beta": 90.75}, "sites": [["Sr", "8f", 0.2456, 0.1109, 0.4228], ["Sr", "8f", 0.2464, 0.1973, 0.8539], ["V", "8f", 0.2449, 0.4978, 0.3359], ["N", "4e", 0, 0.0237, 0.25], ["N", "4e", 0, 0.5516, 0.25], ["N", "8f", 0.2239, 0.3399, 0.3666], ["N", "8f", 0.2394, 0.0894, 0.0467]], "relaxed_in": "r²SCAN", "starting_structure": "a calculated one from the Materials Project"}, "values": {"host_band_gap_eV": 2.54, "stable_charges": [1, 0, -1], "further_charges_may_be_stable": true, "transition_levels": [{"charges": "+1/0", "above_valence_band_eV": null, "below_conduction_band_eV": null}, {"charges": "0/-1", "above_valence_band_eV": 0.83, "below_conduction_band_eV": 1.71}], "formation_energy_with_fermi_level_at_valence_band_top_eV": {"+1": null, "0": 1.65, "-1": 2.48}, "formation_energy_with_fermi_level_in_mid_gap_eV": 1.21, "growth_for_these_energies": {"favours_the_defect": "most", "chemical_potentials_from_elements_at_0_K_eV": {"C": -0.29, "N": -2.38}, "in_equilibrium_with": ["elemental Sr", "solid Sr₂C₃ from our own calculations", "solid V₆C₅ from the Materials Project"]}, "unpaired_electrons": {"+1": 2, "0": 1, "-1": 0}, "capture_of_a_carrier": {"charge_before": 0, "captures": "electron", "zero_phonon_line_eV": 1.71, "relaxation_energy_eV": 0.4, "mean_phonon_energy_meV": 73, "huang_rhys_factor": 5.5, "classical_barrier_to_nonradiative_capture_eV": 1.06, "emission_peak_if_radiative_eV": 1.31, "emission_width_at_300_K_eV": 0.43}}, "ground_state": {"method": "r²SCAN", "program": "our DFT code", "energy_above_hull_meV_per_atom": 0, "magnetic_order": "none"}, "notes_on_the_results": {"notes": ["Charges from +1 to −1 were calculated, in a supercell of 72 atoms whose images lie 10.2 Å apart. There, at one mean-value k-point, away from Γ, VASP relaxed twelve defect structures with PBEsol, and then, with r²SCAN, the best at each charge that the defect held. A relaxation stops, often at its first step in the second functional, once it is predicted to gain under 4 meV more in the first or 8 meV in the second, and that gain is counted. One that runs out of steps may have up to 50 meV left. The size correction (after Kumagai and Oba) uses a static permittivity of 15 to 25 by axis. Of three sites it is on the one that is lowest at a charge of −1, by 0.02 and 0.54 eV in PBEsol. Its other charges were started only there, and on another site its levels may differ. Of the four sites that N has, only three were calculated.", "Aligned by the mean electrostatic potential, HSE06's valence-band top lies 0.40 eV below r²SCAN's, and its conduction-band bottom 0.28 eV above r²SCAN's, whose gap is 1.85 eV with the supercell's settings. Unless it is said below, a deep level stays put while those edges move, so its depth changes by that edge's shift.", "It isn't clear whether one of its orbitals shifts with a band edge from r²SCAN to HSE06, which leaves its donor level (between 1.96 and 2.36 eV below the conduction-band bottom) unsettled.", "At a charge of −1, it has 2 V at 1.89 Å and 2 Sr at 2.68 Å, where N had 2 V at 1.84 Å and 2 Sr at 2.67 Å. At a charge of 0, with one unpaired electron, it has 2 V at 1.92 Å and 2 Sr at 2.71 Å, where N had 2 V at 1.84 Å and 2 Sr at 2.67 Å. At a charge of +1, with two unpaired electrons, it has 2 V at 1.90 Å, where N had 2 V at 1.84 Å.", "At a charge of 0 the defect can capture an electron from the conduction-band bottom, which frees 1.71 eV. The atoms then move, by 1.5 amu^½ Å in mass-weighted distance, and give 0.40 eV to phonons, so the emission peaks at 1.31 eV. Of that relaxation, 0.18 eV is the correction for the cell's size, mostly for the ions' polarisation beyond it. The motion and its forces are only those within the cell. By the forces that set off that motion, the phonons' mean energy is 73 meV, and so the Huang–Rhys factor is 5.5. That makes the band 0.40 eV wide at half its height in the cold, and 0.43 eV at 300 K. The two states' parabolas cross 1.1 eV up, which is the classical barrier to capture without light. Any error in HSE06's gap passes into these energies. Stiff modes rule the phonons' mean energy, so the Huang–Rhys factor is a lower bound. In our tests in GaN, this method's emission peaks were 0.15 to 0.9 eV too low.", "These numbers aren't settled, and are only for information. With the Fermi level at the valence-band top, the formation energy came out at 1.07 eV at a charge of +1. Counted from the valence-band top, the runs put the level (+1/0) at 0.58 eV.", "N₂ is taken as no richer than at 1000 K and 1 bar, and all else is at 0 K. With the Fermi level less than 0.06 eV below the conduction-band bottom its energy is below zero, so it would form until it had pushed the Fermi level back."]}, "run_times": {"this_property": ["Our DFT code, r²SCAN single point (24 atoms, 30 k-points): 16 s on 4 vCPUs (AMD EPYC).", "Our DFT code, HSE06 single point with band energies (24 atoms, 30 k-points, bands at 5 k-points): 4.6 min on 16 vCPUs (AMD EPYC).", "Our DFT code, r²SCAN single point with band energies (24 atoms, 75 k-points, bands at 4 k-points): 12 s on 16 vCPUs (AMD EPYC).", "Our DFT code, r²SCAN DFPT Γ-point phonons, permittivity and Born charges with their ground state (24 atoms, 48 k-points, further k-points of its own for the field's response): 99 s on 16 vCPUs (AMD EPYC).", "pydefect, finite-size charge corrections, 22 runs: 2 to 6 s each on 4 vCPUs, summing to 60 s.", "Its runs, timed or not, include those on the perfect crystal, and any on an element, but not those behind its hull of competing phases."]}}